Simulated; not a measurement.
{"formula": "RbThSe2F", "space_group": "P2_1/m", "property": "spin–orbit splittings at the band edges", "method": {"name": "r²SCAN with spin–orbit coupling", "program": "dft", "known_error": "In our tests on 11 semiconductors with no atom heavier than tellurium, r²SCAN's split-off energies were typically 5% under the measured ones (in Carrier and Wei, arXiv:cond-mat/0403409), while its gaps are usually too narrow, and its spin splittings have had only one test against measurement (Sakano et al., arXiv:1205.3005)."}, "notes": ["The bands, and so the gap, were made self-consistent with spin–orbit coupling, with no atom moved.", "The crystal has an inversion, which with time reversal keeps every level twofold, so no band's spins are split.", "Coordinates of k are in the reciprocal axes of the conventional cell.", "The remaining notes are on the crystal's structure and ground state.", "The gap in r²SCAN+rVV10 is typically 20 to 30% too narrow, by our tests."], "values": {"r²SCAN_gap_without_the_coupling_eV": 2.99, "r²SCAN_gap_with_the_coupling_eV": 2.93, "valence_top_at": "Γ", "conduction_bottom_at": "near k = (0.33, 0, 0)", "valence_spin_splitting_meV": 0, "valence_spin_splitting_coefficient_α_eV_Å": 0, "conduction_spin_splitting_meV": 0, "conduction_spin_splitting_coefficient_α_eV_Å": 0}, "structure": {"cell": {"a": 7.89, "b": 4.332, "c": 9.403, "beta": 107.57}, "sites": [["Rb", "2e", 0.2068, 0.25, 0.3034], ["Th", "2e", 0.3086, 0.25, 0.8155], ["Se", "2e", 0.6803, 0.25, 0.3816], ["Se", "2e", 0.6977, 0.25, 0.9685], ["F", "2e", 0.0221, 0.25, 0.7573]], "relaxed_in": "r²SCAN+rVV10", "starting_structure": "a calculated one from the Alexandria database"}, "ground_state": {"method": "r²SCAN+rVV10", "program": "dft", "energy_above_hull_meV_per_atom": 38, "magnetic_order": "none"}, "notes_on_the_results": {"notes": ["Without the coupling, neither edge is a threefold level that lies clear of the other bands, so no split-off energy is given."]}, "run_times": {"this_property": ["r²SCAN single point, 2 runs (10 atoms): 10 s (32 k-points) and 24 s (120 k-points) on 4 vCPUs (AMD EPYC).", "r²SCAN single point with band energies (10 atoms, 32 k-points, bands at 88 k-points): 13 s on 16 vCPUs (Intel Xeon).", "r²SCAN single point with band energies, 2 runs (10 atoms, 32 k-points): 19 s (bands at 30 k-points) and 23 s (bands at 24 k-points) on 4 vCPUs (Intel Xeon).", "r²SCAN+SOC single point with band energies (10 atoms, 32 k-points, with a search for the band edges over many further k-points): 11 s on 16 vCPUs (AMD EPYC).", "Together these used 11 vCPU-minutes."]}}